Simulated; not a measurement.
{"material": "amorphous Ta₇₃Hf₁₉Nb₈ oxide", "nominal_atomic_percent": {"Hf": 5.58, "Nb": 2.35, "O": 70.63, "Ta": 21.44}, "how_its_cells_were_made": "The learned potential PET-MAD-S 1.6 cooled 6 melts of about 101 atoms (starting temperature 4100 to 4500 K) at 90 to 99 K/ps, with its pressure corrected to DFT's, to 45% of their starting temperature, and then to 300 K in a few ps. VASP, in r²SCAN+rVV10 without spin, then relaxed each glass's atoms and volume at 0 K. Springs kept the hot anions from pairing. So fast a quench leaves more disorder than a real glass has, and the composition may really crystallise or unmix.", "cells": 5, "density": {"method": "The volume that VASP's r²SCAN+rVV10 gave after the learned potential's quench.", "known_error": "It was 4% from the measured density (root mean square) in 45 oxide glasses and dense films.", "g_per_cm3": 7.55}, "thermal_conductivity": {"method": "Calculated by the harmonic theory of Allen and Feldman, in r²SCAN+rVV10 without spin, by our plane-wave PAW DFT code. That relaxed each cell's atoms again at its volume, to 0.003 eV/Å, and found its force constants by perturbation theory, at 500 eV and Γ. They were interpolated to 4×4×4 wavevectors, with the long-ranged forces of the Born charges. A mode's diffusivity sums its couplings to the others by the heat flux, and we gave that sum's delta function a Gaussian's standard deviation of 1 to 1.2 meV, which is four spacings of the lower half of the modes. The modes have Bose–Einstein statistics, and the structure is frozen at every temperature. Anharmonicity, the long free paths of sound waves, any electrons' heat and a film's interfaces are left out.", "known_error": "It usually reads low, and it failed its check on films. For about 55 bulk oxide glasses at room temperature, it gave a median 0.8 of the measured value, and 0.65 to 1.1 for eight in ten. About a quarter of those were measured as diffusivities, which we multiplied by our own heat capacities. For 19 oxide and nitride films the median was 0.8 too, but that range was 0.5 to 1.6, and it predicted the changes between one laboratory's films no better than assuming none. In–Zn and In–Ga–Zn oxides read 0.45 to 0.75, and no oxide of Hf or Zr could be checked. Other temperatures are nearly unchecked, and the cold values can be much lower still, as Si₃N₄'s was at 100 K.", "numerical_tests": "In tests on three to fourteen oxide cells each, other k-points, a higher cutoff or HSE06 moved the value at 300 K by under 2%. Twice the atoms moved Al₂O₃'s by 2%, and SiO₂'s by −1 ± 8%. VASP's force constants, with our own sum, agreed within 3% in two cells.", "cautions": ["Some of these results are doubtful; see the notes after them."], "at_300_k_w_per_m_k": 0.686, "its_standard_error_over_the_cells": 0.02, "by_cell_at_300_k_w_per_m_k": {"1": 0.722, "2": 0.7, "3": 0.696, "4": 0.688, "5": 0.623}, "thermal_diffusivity_at_300_k_mm2_per_s": 0.306, "by_temperature_w_per_m_k": {"100 K": 0.356, "150 K": 0.479, "200 K": 0.569, "250 K": 0.636, "300 K": 0.686, "400 K": 0.752, "500 K": 0.79, "600 K": 0.814}, "notes_on_the_results": {"cautions": ["In cell 2, some interpolated modes away from Γ are imaginary, and are left out."]}}, "minimum_thermal_conductivity": {"method": "Cahill and Pohl's formula, for comparison, with the speeds of sound from Voigt's averages of VASP's r²SCAN+rVV10 elastic constants. For those a learned potential proposed how the ions follow a strain.", "known_error": "For about 75 oxides and nitrides, the value at 300 K was a median 1.0 times the measured one, and 0.7 to 1.6 for eight in ten. Such cells' Young's moduli average about a fifth under the measured ones, so the speeds are probably a tenth low.", "longitudinal_and_transverse_speeds_km_per_s": [4.23, 2.32], "at_300_k_w_per_m_k": 0.8, "at_high_temperature_w_per_m_k": 0.86}, "thermodynamics": {"method": "Our harmonic sums over the same r²SCAN+rVV10 modes of our DFT code, at constant volume.", "known_error": "They weren't checked against measurements. They leave out anharmonicity, expansion, the glass transition and the configurational entropy.", "heat_capacity_j_per_g_k": {"100 K": 0.128, "150 K": 0.188, "200 K": 0.235, "250 K": 0.271, "300 K": 0.297, "400 K": 0.332, "500 K": 0.353, "600 K": 0.366}, "vibrational_entropy_at_300_k_j_per_k_and_mole_of_atoms": 20.2, "zero_point_energy_mev_per_atom": 71.2}, "vibrations": {"method": "Our sums over the same harmonic r²SCAN+rVV10 modes and Allen–Feldman diffusivities of our DFT code, with the cells pooled. A participation ratio is 1 where all atoms share a mode's energy equally.", "known_error": "They weren't checked against measurements. In four cells of various glasses, VASP's wavenumbers agreed within about 5 cm⁻¹ (root mean square). So small a cell describes the lowest band poorly, and overstates a localised mode's participation ratio.", "columns": ["per cent of the modes", "their mean diffusivity in mm²/s", "per cent of the conductivity at 300 K", "their mean participation ratio at Γ", "per cent of the infrared intensity at Γ, by the Born charges of every cell"], "by_wavenumber_per_cm": {"0 to 100": [10.7, 0.502, 23.6, 0.25, 0.6], "100 to 200": [18.1, 0.332, 25.4, 0.34, 5.0], "200 to 300": [16.2, 0.271, 17.1, 0.37, 11.6], "300 to 400": [13.9, 0.266, 13.0, 0.35, 16.0], "400 to 500": [12.3, 0.223, 8.4, 0.28, 12.7], "500 to 600": [7.8, 0.193, 3.9, 0.18, 14.4], "600 to 700": [8.5, 0.242, 4.2, 0.2, 22.9], "700 to 800": [4.1, 0.254, 1.8, 0.2, 10.2], "800 to 900": [4.2, 0.362, 2.0, 0.21, 4.2], "900 to 1000": [3.9, 0.175, 0.7, 0.13, 2.1], "1000 to 1100": [0.3, 0.037, 0.0, 0.06, 0.1]}}, "dielectric_response": {"method": "Perturbation theory in r²SCAN+rVV10 by our DFT code, on a shifted 2×2×2 mesh, with the ions' part from the harmonic modes at Γ. One soft mode can dominate that part in a cell, so these are medians over every cell.", "known_error": "These weren't themselves checked against measurements. In 356 oxide cells both constants were a median 2% above those of a method in VASP, whose static constant erred by about 25% against measured oxides. That one was 1.6 to 1.8 times too high for five of nine films with much La or Zr, and only 0.4 to 0.6 of the four highest measured constants, those of Nb₂O₅, SrTa₂O₆, LaLuO₃ and a bismuth borate.", "electronic_dielectric_constant": 4.38, "static_dielectric_constant": 19.5, "mean_born_charges_e": {"Hf": 5.43, "Nb": 5.91, "O": -2.49, "Ta": 6.11}}, "notes_on_the_results": {"remarks": ["One melt gave no relaxation. The relaxation stalled."]}, "run_times": ["r²SCAN+rVV10 relaxation, perturbation theory with a field and Allen–Feldman sums in our DFT code, 5 runs (99 to 102 atoms): 600 to 776 s each on 16 vCPUs (AMD EPYC)."]}